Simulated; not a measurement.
{"formula": "Ca2ScGaO", "space_group": "P4/mmm", "property": "plasma frequency and Fermi velocity", "method": {"name": "r²SCAN", "program": "The DFT code and BoltzTraP2 26.3.1", "known_error": "In our tests on 28 metals, its plasma frequencies missed the measured ones by 13% in the median and were mostly too high, most of all in the magnets Fe and FeSn, at 1.7 and 2.6 times the measured."}, "notes": ["BoltzTraP2 interpolated the bands from 3355 irreducible k-points. The sums over the Fermi surface are at 300 K, without spin–orbit coupling. The plasma frequency is Drude's, unscreened. All electrons are taken to have one mean free path λ, which isn't calculated. Correlations that make electrons heavier are left out."], "caution": "Some of these results are doubtful; see the notes after them.", "values": {"plasma_frequency_eV": 0.92, "rms_fermi_velocity_1e5_m_per_s": 2.16, "resistivity_times_mean_free_path_1e-16_ohm_m2": 144, "lowest_plasma_frequency_eV": 0.75, "highest_plasma_frequency_eV": 0.99, "resistivity_times_mean_free_path_along_best_axis_1e-16_ohm_m2": 127, "resistivity_times_mean_free_path_along_worst_axis_1e-16_ohm_m2": 197}, "structure": {"cell": {"a": 4.669, "c": 4.493}, "sites": [["Ca", "2e", 0, 0.5, 0.5], ["Sc", "1a", 0, 0, 0], ["Ga", "1c", 0.5, 0.5, 0], ["O", "1b", 0, 0, 0.5]], "relaxed_in": "r²SCAN", "starting_structure": "a calculated one from the Alexandria database"}, "ground_state": {"method": "r²SCAN", "program": "dft", "energy_above_hull_meV_per_atom": 81, "magnetic_order": "none"}, "notes_on_the_results": {"notes": ["The plasma frequency is 0.99 eV in the ab plane and 0.75 along c, with a root mean square of 0.92. On their own k-mesh, these sums have 0.13 states per eV and atom at the Fermi level.", "The resistivity times λ is 127 × 10⁻¹⁶ Ω m² in the ab plane and 197 along c, with a harmonic mean of 144.", "In this method it has few carriers, whose number rests on a slight overlap of the bands, so these figures are only rough.", "The remaining notes are on the crystal's structure and ground state.", "The ground state's bands, in r²SCAN, touch or overlap only slightly, and that functional can close a real gap."]}, "run_times": {"this_property": ["r²SCAN single point with band energies, 6 runs (5 atoms, 432 k-points): from 19 s (bands at 80 k-points) to 27 s (bands at 200 k-points) on 4 vCPUs (Intel Xeon), summing to 2.3 min.", "r²SCAN single point with band energies, 3 runs (5 atoms, 432 k-points): from 5 s (bands at 484 k-points) to 17 s (bands at 1,264 k-points) on 16 vCPUs, summing to 35 s.", "BoltzTraP2, band interpolation and Boltzmann transport, 4 runs (5 atoms, 5 bands): from 3 s (80 irreducible k-points) to 14 s (1,264 irreducible k-points) on 4 vCPUs (AMD EPYC), summing to 26 s.", "BoltzTraP2, band interpolation and Boltzmann transport (5 atoms, 5 bands, 3,355 irreducible k-points): 61 s on 32 vCPUs (AMD EPYC).", "Together these used 53 vCPU-minutes."]}}